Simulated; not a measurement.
{"formula": "TaNb5Ru2", "space_group": "I4/mmm", "property": "Bader charges", "method": {"name": "r²SCAN, with Bader's analysis of the density", "program": "our DFT code", "known_error": "In our tests on over 100 crystals, our DFT code's and VASP's mean charges of an element differed by 0.01 e in the median, and by about 0.3 e at most, in perchlorates, where our DFT code's match a calculation with all the electrons."}, "notes": ["Sites are numbered by element in the order of the structure's list, and are given only where an element's atoms differ by 0.05 e or more.", "A Bader charge is not an oxidation state: in a salt it's usually smaller, and in an alloy it also counts how the atoms share the space.", "Our own script averages the atoms' charges, and gives any maximum of the density on a bond between two like atoms of a non-metal or metalloid to those atoms.", "Electrons between the atoms, as in an electride, count as an atom's unless the density has a maximum there.", "The values leave out spin–orbit coupling."], "structure": {"cell": {"a": 6.447, "c": 6.436}, "sites": [["Ta", "2a", 0, 0, 0], ["Nb", "2b", 0, 0, 0.5], ["Nb", "8f", 0.25, 0.25, 0.25], ["Ru", "4c", 0, 0.5, 0]], "relaxed_in": "r²SCAN", "starting_structure": "a calculated one from the Alexandria database"}, "values": {"mean_charges_e": {"Ta": 0.02, "Nb": 0.55, "Ru": -1.38}, "charges_of_unlike_sites_e": {"Nb1": 0.2, "Nb2": 0.64}, "mean_basin_volumes_Å3": {"Ta": 17.2, "Nb": 15.3, "Ru": 20.1}}, "ground_state": {"method": "r²SCAN", "program": "our DFT code", "energy_above_hull_meV_per_atom": 28, "magnetic_order": "none"}, "run_times": {"this_property": ["Our DFT code, r²SCAN single point with Bader charges (8 atoms, 9×9×9 k-mesh): 27 s on 4 vCPUs (AMD EPYC)."]}}